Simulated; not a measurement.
{"step": "Ru(Me-amd)2(CO)2* → Ru(Me-amd)(CO)2* + Me-amd*", "covered_by": "Me-amd*, 3 in the cell, or 1.9 a nm²", "abbreviations": {"Me-amd": "N,N'-dimethylacetamidinate, C4H9N2"}, "face": "Ru(0001)", "about": "Part of a network of reactions for the thermal atomic layer deposition of Ru on itself. The slab was cut from the crystal at rev-vdW-DF2's lattice (a = 2.711, c = 4.276 Å), and is 6.4 Å thick, with its lowest 50% of atoms held. In rev-vdW-DF2's tests of this slab with Cl, CO and an adatom, a finer k-mesh than the energies' moved an energy of adsorption by up to 0.01 eV (0.5%), a wider cell (where the site was the same) by 0.01 eV (0.6%), and more held layers by 0.07 eV (3.3%), where the percentages are of those energies' mean size.", "method": "Plane-wave PAW DFT in our DFT code. rev-vdW-DF2 made the structures and vibrations, from starts that learned potentials proposed, and r²SCAN+rVV10, optB88-vdW and RPBE are single points on those structures. optB88-vdW is close kin to rev-vdW-DF2, so their agreement shows little. RPBE has no dispersion, so it binds large fragments too weakly, to the slab and to each other. A star marks what is adsorbed. Energies are electronic, with no zero-point energy unless they say so. PET-MAD ran with D3 dispersion. The slab is Ru100, with its lowest 50 atoms held, in a cell of 1.59 nm² by 27.5 Å, with a dipole correction. Its k-mesh is 2×2 shifted for structures and 3×3 shifted for energies, which are extrapolated from a Gaussian smearing of 0.2 eV. Each energy had a search for lower electronic states. rev-vdW-DF2's also tested for a magnet, and the other methods have spin only where it found one. In a bond or a structure the slab's atoms are marked (s) and the layer's (l), and z is from the slab's highest atom under the layer alone. Atoms count as bonded within 1.22 times the sum of their covalent radii plus 0.1 Å, and hollows of different stacking aren't told apart. Wavenumbers are with the slab held still, so by the reduced mass the stretch of a bond to one of its atoms is too low, by up to about half where that atom is much the lighter. The layer is held still too, so the stretch of a heavy atom's bond to one of its light atoms can be several times too low. The layer's copies are spectators, and whatever the equation names is added to them. Every structure has that same count, which stay whole on the slab but are arranged anew, and its energy is taken against the layer alone, as its own search arranged it, which needn't be the lowest way. What is added can squeeze the spectators into the rest of a small cell, which can cost more than on a wide face at this coverage. Only a metal atom that is added, bare or in a complex, may bond to spectators, and not if one of its ligands is their like. Any other bond to one counts as another species, and so as another step. Whether such a layer would form, or last at a process's temperature, isn't tested here. Each reactant and product is at its lowest found, in a cell of its own with the whole layer. But Ru(Me-amd)2(CO)2* was sought by landing the free molecule, so a lower form may lie behind a barrier. A path may pass through such a form, and the values still count from the given one.", "the_layer_alone_in_rev-vdW-DF2": {"copies_by_their_bonds": {"N to 1 Ru; N to 2 Ru": 2, "N to 1 Ru (×2)": 1}}, "search": "The learned potential PET-MAD began 32 scans, tried tops in 128 further arrangements of the spectators, and refined the lowest. A further search put DFT's top on the clean face among the spectators. Another search began from a low pose of Ru(Me-amd)2(CO)2* that DFT had relaxed. DFT tried only the lowest few paths, and a lower one may exist. Moves between sites, of the spectators too, are taken to be faster than the step.", "known_errors": ["Against 15 barriers of small molecules on Ru, Rh, Ir and NiAl, derived from measurements (three are those of functionals that match molecular beams, one of them RPBE), the mean absolute error was 0.41 eV (46% of the mean size) in rev-vdW-DF2, 0.50 (55%) in r²SCAN+rVV10, 0.35 (39%) in optB88-vdW and 0.16 (18%) in RPBE. On average rev-vdW-DF2 put the 7 from the gas 0.56 eV (77%) too low, the 5 splittings on the surface 0.29 eV (31%) too low and the 3 recombinations 0.28 eV (22%) too high. In rev-vdW-DF2, 29 differences between them of over 0.2 eV (0.87 on average) were 58% off, and 86% had the right sign. So rev-vdW-DF2 missed our pass mark (0.2 eV and 25%, with differences under 50% off and 85% right in sign). RPBE met it. Trends between faces are barely tested. No measured case had a halogen, a precursor or a large ligand, or was on Mo or a silicide.", "In all 26 whole reactions that were checked against tabulated enthalpies (of metal halides, carbonyls and RuO₄), all four methods put the way from the gaseous precursor to the film too far uphill, by a mean 1.6 to 1.9 eV a molecule (47% to 57% of the mean size). Their spread doesn't show this error, and how it's shared among the steps is unknown.", "That check is of clean faces. Among spectators only two values were checked, water's binding among O on Ru and CO's barrier to burning among O on Rh (with 0.44 of a layer, against the measured 0.5), and the mean absolute error was 0.18 eV (20% of the mean size) in rev-vdW-DF2, 0.33 (37%) in r²SCAN+rVV10, 0.18 (21%) in optB88-vdW and 0.27 (30%) in RPBE. These are too few for a pass.", "A lower arrangement may exist. A fragment that is no step's reactant has seldom had such a start.", "Of 161 random states and tops on covered faces, a search twice as long from another seed found one lower by over 0.1 eV for 29 (18%), by 1.12 eV at most, and only a higher one for 25. It found one for 1 of the 2 that had none.", "In 14 random cases with no spin in the narrower cells, VASP's r²SCAN+rVV10 gave the saddles' heights over their two ends within 0.008 eV of this program's on average (1.0% of their mean size), and 0.04 eV at worst."], "outcome": "The top is a saddle that was converged on DFT's forces, with a negative curvature along its mode. DFT relaxations from its two sides gave the structures before and after it. Those could stop at 0.05 eV/Å, so either may be a shelf and no true minimum.", "top_above_the_reactants_eV": {"covered": {"rev-vdW-DF2": 0.43, "r²SCAN+rVV10": 0.41, "optB88-vdW": 0.47, "RPBE": 0.55, "range": "0.14 eV, 30% of their mean size (0.06 eV without RPBE)"}, "clean": {"rev-vdW-DF2": 0.33, "r²SCAN+rVV10": 0.4, "optB88-vdW": 0.22, "RPBE": -0.04}}, "top_above_the_free_molecule_eV": {"covered": {"rev-vdW-DF2": -3.01, "r²SCAN+rVV10": -3.82, "optB88-vdW": -3.13, "RPBE": 2.33, "range": "6.15 eV, 200% of their mean size (0.81 eV without RPBE)", "signs": "differ, but only by RPBE's"}, "clean": {"rev-vdW-DF2": -4.39, "r²SCAN+rVV10": -5.13, "optB88-vdW": -4.39, "RPBE": -0.83}}, "rise_of_the_top_from_the_clean_face_eV": {"rev-vdW-DF2": 1.38, "r²SCAN+rVV10": 1.31, "optB88-vdW": 1.26, "RPBE": 3.15, "range": "1.89 eV, 106% of their mean size (0.12 eV without RPBE)", "signs": "agree"}, "entrance": "PET-MAD pressed the molecule through the layer onto the slab and lifted it off in several ways, and DFT relaxed only the highest point of the lowest one or two, with the height of its centre held and springs that keep its bonds from stretching far, which can raise it. A point whose layer then moved by over 0.8 Å is passed over, so the easiest way in may be lower. It lay 5.3 Å from the slab, and at -0.21 eV against the free molecule in rev-vdW-DF2. So no clear barrier over the gas was seen, but the potential may hide one further in. The layer moved by up to 0.4 Å in that relaxation, so a point further in may lie higher.", "rates": {"about": "By transition-state theory, at kT/h over the highest in free energy of the top and the two sides, with no tunnelling, diffusion or count of equivalent paths. Where two fragments meet, a constant is per site, and is to be multiplied by both coverages. The adsorbate's atoms vibrate harmonically on a rigid slab, with imaginary modes and those under 50 cm⁻¹ raised to that, which understates the entropy of what is loosely bound. They leave out the layer's own vibrations and the entropy of its arrangements. The products apart have no energy here, so no rise to them is counted.", "°C": [200, 300, 400], "forward": {"rev-vdW-DF2_zero_point_change_to_the_top_eV": -0.08, "rev-vdW-DF2_prefactor_over_the_top_at_300_°C_per_s": "6.3e+13", "log10_rate_constant_per_s": {"rev-vdW-DF2": [10.0, 10.8, 11.3], "r²SCAN+rVV10": [10.1, 10.9, 11.4], "optB88-vdW": [9.5, 10.4, 10.9], "RPBE": [8.7, 9.7, 10.4], "range": [1.4, 1.2, 1.0], "range_without_RPBE": [0.6, 0.5, 0.5]}}, "from_the_gas": {"about": "Of an ideal gas that is trapped at every collision, and then either leaves or takes this step, on 15 sites a nm². It assumes a free way to where the path begins, which may be a ready hole in the layer, so the real chance may be orders of magnitude lower.", "collisions_per_site_and_s_at_10_Pa": [4500.0, 4100.0, 3700.0], "log10_chance_per_collision_if_the_way_in_is_free": {"rev-vdW-DF2": [0.0, 0.0, 0.0], "r²SCAN+rVV10": [0.0, 0.0, 0.0], "optB88-vdW": [0.0, 0.0, 0.0], "RPBE": [-37.2, -32.9, -29.8], "range": [37.2, 32.9, 29.8], "range_without_RPBE": [0.0, 0.0, 0.0]}}}, "in_rev-vdW-DF2": {"apart": {"Ru(Me-amd)2(CO)2*": "Ru to 2 Ru; N to 1 Ru (×3); H to 1 Ru; N to 2 Ru; C to 1 Ru"}, "along_the_path": {"before": {"eV_against_the_top_on_the_structures_mesh": -0.25, "parting_Ru1–N27_Å": 2.16, "bonded": "Ru to 2 Ru; N to 1 Ru (×3); N to 2 Ru; C to 1 Ru"}, "top": {"eV_against_the_top_on_the_structures_mesh": 0.0, "parting_Ru1–N27_Å": 2.79, "bonded": "Ru to 3 Ru; N to 1 Ru (×3); N to 2 Ru; C to 1 Ru; O to 1 Ru"}, "after": {"eV_against_the_top_on_the_structures_mesh": -0.43, "parting_Ru1–N27_Å": 3.61, "bonded": "Ru to 3 Ru; N to 1 Ru (×3); N to 2 Ru; C to 3 Ru; O to 1 Ru"}}, "at_the_top": {"bonds_to_the_slab_Å": {"Ru1–Ru(s)": [2.69, 2.87, 2.94], "N6–Ru(s)": [2.11], "N12–Ru(s)": [2.15], "N21–Ru(s)": [2.24, 2.28], "N27–Ru(s)": [2.06], "C34–Ru(s)": [2.02], "O35–Ru(s)": [2.35]}, "own_bonds_Å": {"C2–N6": 1.46, "N6–C7": 1.32, "C7–C8": 1.51, "Ru1–N12": 2.08, "C7–N12": 1.4, "N12–C13": 1.47, "C17–N21": 1.47, "N21–C22": 1.4, "C22–C23": 1.51, "C22–N27": 1.34, "N27–C28": 1.46, "Ru1–C32": 1.85, "C32–O33": 1.18, "Ru1–C34": 1.98, "C34–O35": 1.24}, "bader_charge_e": -1.34, "bader_charges_e": {"Ru1": 0.61, "C2": 0.32, "N6": -1.07, "C7": 0.87, "C8": 0.02, "N12": -1.0, "C13": 0.3, "C17": 0.33, "N21": -1.01, "C22": 0.84, "C23": 0.03, "N27": -1.08, "C28": 0.33, "C32": 0.78, "O33": -1.16, "C34": 0.5, "O35": -1.13}, "work_function_eV": {"the_layer_alone": 3.1, "with_it": 3.07}, "wavenumbers_cm-1": "93i 52 67 88 99 108 113 117 126 142 146 159 165 182 191 194 199 223 231 236 243 254 269 274 294 305 316 317 337 398 406 407 422 423 445 461 475 484 507 523 538 553 573 595 610 761 784 933 962 984 988 1015 1018 1060 1065 1076 1080 1087 1090 1110 1112 1125 1130 1248 1268 1343 1347 1348 1356 1369 1380 1388 1388 1389 1395 1409 1417 1421 1422 1430 1435 1444 1457 1458 1460 1478 1853 2759 2792 2878 2912 2917 2921 2945 2947 2949 2968 2978 2993 2997 3004 3030 3051 3072 3082", "to_the_nearest_spectators_Å": ["H5–H(l) 2.15", "H3–N(l) 2.28", "H14–N(l) 2.32"], "structure_Å": "Ru1 0.00 0.00 2.28; C2 -4.11 1.82 2.91; H3 -4.93 1.52 2.25; H4 -4.09 1.16 3.79; H5 -4.30 2.84 3.27; N6 -2.88 1.78 2.13; C7 -1.77 1.86 2.84; C8 -1.81 2.06 4.34; H9 -0.81 2.02 4.78; H10 -2.28 3.02 4.60; H11 -2.41 1.27 4.83; N12 -0.54 2.00 2.17; C13 0.27 3.07 2.76; H14 1.14 3.23 2.10; H15 0.64 2.83 3.77; H16 -0.31 4.01 2.79; C17 -3.43 -1.28 2.64; H18 -4.18 -0.78 1.99; H19 -3.05 -0.51 3.33; H20 -3.96 -2.05 3.20; N21 -2.33 -1.82 1.84; C22 -1.26 -2.25 2.63; C23 -1.53 -2.61 4.07; H24 -2.22 -3.48 4.08; H25 -0.62 -2.90 4.60; H26 -2.01 -1.81 4.64; N27 -0.20 -2.77 2.00; C28 0.97 -3.21 2.74; H29 1.09 -2.71 3.71; H30 1.88 -2.97 2.14; H31 0.97 -4.30 2.87; C32 0.44 -0.15 4.08; O33 0.78 -0.26 5.20; C34 1.87 -0.26 1.71; O35 3.02 -0.38 2.17; Ru(s) -1.71 -0.70 0.00; Ru(s) -0.37 1.75 0.04; Ru(s) 1.06 -0.68 -0.09; Ru(s) -3.05 1.71 0.03; Ru(s) -2.99 -2.97 -0.02; Ru(s) -0.28 -3.01 -0.05; Ru(s) 3.74 -0.64 -0.05; H(l) -4.13 4.63 2.09; N(l) -7.17 1.72 1.83; N(l) 3.30 4.07 2.08"}}, "notes": ["The two faces' tops are bound in unlike ways, so their difference includes a change of path.", "Where a top lies below the reactants or the products, the barrier is only the rise to the higher of those.", "In RPBE the reactant lies above the free molecule at this structure, so barriers and rates from that state mean little there."], "run_times": ["a search for a fragment's layers with the learned potential PET-MAD (220 atoms): 5,787 s on 16 vCPUs (AMD EPYC).", "anneals by molecular dynamics, and relaxations with a learned potential, and not DFT (145 atoms): 132 s on one shared H100.", "relaxations with a learned potential, and not DFT (145 atoms): 2 s on one shared H100.", "rev-vdW-DF2 relaxation of a slab in our DFT code, 4 runs (145 atoms): 208 to 431 s each on 16 vCPUs (AMD EPYC).", "rev-vdW-DF2 single point on a slab in our DFT code, with a search for lower electronic states, 3 runs (145 atoms): 214 to 959 s each on 16 vCPUs (AMD EPYC, Intel Xeon).", "a search for a fragment's poses with the learned potential PET-MAD (135 atoms): 962 s on 16 vCPUs (AMD EPYC).", "a search for a step's saddles with the learned potential PET-MAD, 5 runs (135 to 180 atoms): 1,878 to 8,110 s each on 16 vCPUs (AMD EPYC, Intel Xeon).", "a search for a fragment's poses among spectators with the learned potential PET-MAD (180 atoms): 2,569 s on 16 vCPUs (AMD EPYC).", "rev-vdW-DF2 search for a saddle and its ends in our DFT code, with the learned potential PET-MAD choosing the steps, 3 runs (180 atoms): 1,594 to 5,397 s each on 16 vCPUs (AMD EPYC, Intel Xeon).", "r²SCAN+rVV10 single point on a slab in our DFT code, with a search for lower electronic states, 2 runs (145 to 180 atoms): 513 to 523 s each on 16 vCPUs (AMD EPYC).", "optB88-vdW single point on a slab in our DFT code, with a search for lower electronic states, 2 runs (145 to 180 atoms): 237 to 253 s each on 16 vCPUs (AMD EPYC, Intel Xeon).", "RPBE single point on a slab in our DFT code, with a search for lower electronic states, 2 runs (145 to 180 atoms): 175 to 227 s each on 16 vCPUs (AMD EPYC, Intel Xeon).", "a run of our DFT code that needed more memory (180 atoms): 635 s on 16 vCPUs (Intel Xeon).", "rev-vdW-DF2 single point on a slab in our DFT code, with a search for lower electronic states (180 atoms): 911 s on 32 vCPUs (Intel Xeon).", "rev-vdW-DF2 force constants of an adsorbate by finite differences in our DFT code, 6 runs (180 atoms): 1,673 to 5,881 s each on 16 vCPUs (AMD EPYC, Intel Xeon)."]}